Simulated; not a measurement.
{"formula": "Ni15PtAl4", "space_group": "P4/mmm", "property": "magnetocrystalline anisotropy and orbital moments", "method": {"name": "r²SCAN with spin–orbit coupling, in the projected form, by second variation, summed by tetrahedra, without the spins' canting", "program": "dft", "known_error": "On 20 ferromagnetic metals in our tests, given their measured structures and orders, it had the measured easy direction for 16 and the anisotropy constant within a factor of two for 10, but another order can reverse its sign. r²SCAN has no unique form for spins that can tilt. On 60 random magnets with small cells, in the DFT code but with smearing, older PAW data and coarser k-meshes, the spin–orbit part in its multicollinear form, which we trust less, differed from the projected form's by a median of 21%, and had the other sign for 6."}, "notes": ["With so heavy an element, second variation can be a third off a self-consistent result.", "The anisotropy is for 0 K, and includes the dipolar energy. We haven't tested the orbital moments against measurements.", "An element's sites are numbered as they come in the structure.", "The remaining notes are on the crystal's structure and ground state.", "r²SCAN can give a metal moments that are too large, or that the real one lacks, and can choose the wrong order."], "structure": {"cell": {"a": 3.551, "c": 17.694}, "sites": [["Ni", "1a", 0, 0, 0], ["Ni", "2e", 0, 0.5, 0.5], ["Ni", "2g", 0, 0, 0.2032], ["Ni", "2g", 0, 0, 0.401], ["Ni", "4i", 0, 0.5, 0.1041], ["Ni", "4i", 0, 0.5, 0.3024], ["Pt", "1c", 0.5, 0.5, 0], ["Al", "2h", 0.5, 0.5, 0.2045], ["Al", "2h", 0.5, 0.5, 0.4016]], "relaxed_in": "r²SCAN", "starting_structure": "a calculated one from the Alexandria database"}, "values": {"anisotropy_constant_MJ_per_m3": -2.77, "anisotropy_energy_meV_per_magnetic_atom": -0.24, "easy_plane_at_right_angles_to": "c", "direction_is_clear_of_the_k_point_error": true, "field_that_turns_it_out_of_the_plane_T": 21, "spin_magnetisation_T": 0.33, "orbital_moments_μB": {"spins along c": {"Ni1": 0.0, "Ni2": 0.021, "Ni3": 0.02, "Ni4": 0.018, "Ni5": 0.038, "Ni6": 0.02, "Pt": 0.121}, "spins along [110]": {"Ni1": 0.034, "Ni2": 0.019, "Ni3": 0.031, "Ni4": 0.023, "Ni5": 0.022, "Ni6": 0.018, "Pt": 0.156}}}, "ground_state": {"method": "r²SCAN", "program": "dft", "energy_above_hull_meV_per_atom": 31, "magnetic_order": "ferromagnetic"}, "notes_on_the_results": {"notes": ["Spin–orbit coupling is added to the collinear state by second variation. In r²SCAN the spin moments within atomic spheres are Ni1 0.65, Ni2 0.36, Ni3 0.44, Ni4 0.38, Ni5 0.65, Ni6 0.35, Pt 0.38, Al1 −0.03, Al2 −0.03 μB. The magnetic atoms are taken to be those of Ni1, Ni2, Ni3, Ni4, Ni5, Ni6 and Pt.", "The spins lie in the plane at right angles to c. Along c they cost 0.241 meV per magnetic atom more, so K = −2.77 MJ/m³, to within about 0.09 from the k-points and how they are summed.", "In meV per magnetic atom, the energy along [110] less that along c is made of −0.251 from spin–orbit coupling in second variation with smearing, +0.011 from removing the smearing and −0.001 from the dipolar fields between the atoms (without a sample's shape). Half the change in each element's spin–orbit energy is Ni −0.009, Pt −0.238, Al +0.000. That splits what two elements cause together equally between them, and would add up to the first part if second order were exact.", "Orbital moments are means over a site's atoms, projected on orthogonalised (Löwdin) atomic orbitals, in second variation, and positive where parallel to the atom's spin.", "As a magnet it has no easy axis, and so no magnetic hardness.", "The dipolar part is summed over the spin density of the run without spin–orbit coupling. It leaves out each atom's field on itself, taking an atom to be all the points that lie nearest to it.", "In its projected form, r²SCAN sees the spin density only along the direction that is being tested, so a tilt of the spins away from that direction has no exchange field. Symmetry lets the spins cant when they lie along some of these directions. The projected form leaves out the energy of that canting, which can exceed the whole anisotropy, and reverse its sign.", "The finest k-mesh has 2,904 points. The directions' energies are summed on it by tetrahedra, which have no smearing but converge more slowly with the k-mesh. The density, the spin and orbital moments and the elements' shares have a Gaussian smearing of 0.1 eV. The PAW data and the cutoff, of 627 eV, are the defaults of the DFT code."]}, "run_times": {"this_property": ["r²SCAN single point (20 atoms, 363 k-points, spin-polarised): 2.0 min on 8 vCPUs (Intel Xeon).", "NumPy and SciPy, dipolar sum over the spin density: 21 s on 8 vCPUs (Intel Xeon).", "r²SCAN single point with force-theorem magnetic anisotropy, continued from the converged state (20 atoms, 363 k-points, 2,904-point k-mesh for the non-self-consistent bands, spin-polarised): 21 min on 8 vCPUs (Intel Xeon).", "Together these used 3.1 vCPU-hours."]}}